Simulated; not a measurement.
{"formula": "NiTa4S8", "space_group": "P-3m1", "property": "altermagnetism and spin splitting", "method": {"name": "r²SCAN+rVV10", "program": "dft", "known_error": "Its classing of a given order agreed with a second analysis for all 137 antiferromagnets in our tests, so it is as sure as the calculated order and structure."}, "notes": ["The values leave out spin–orbit coupling.", "The remaining notes are on the crystal's structure and ground state.", "Without a U, r²SCAN+rVV10 can turn an insulating sulfide or selenide with moments into a metal, as r²SCAN did GaV₄S₈ in our tests, though most such metals had no gap in HSE06 either.", "r²SCAN+rVV10 can give a metal moments that are too large, or that the real one lacks, and can choose the wrong order."], "caution": "The crystal's structure or ground state is in some doubt; see the notes after the results.", "values": {"is_altermagnet": false, "largest_spin_moment_within_a_sphere_μB": 0.88}, "structure": {"cell": {"a": 3.33, "c": 24.21}, "sites": [["Ni", "1a", 0, 0, 0], ["Ta", "2c", 0, 0, 0.123], ["Ta", "2c", 0, 0, 0.374], ["S", "2d", "1/3", "2/3", 0.0576], ["S", "2d", "1/3", "2/3", 0.1865], ["S", "2d", "1/3", "2/3", 0.5618], ["S", "2d", "1/3", "2/3", 0.6903]], "relaxed_in": "r²SCAN+rVV10", "starting_structure": "a calculated one from the Materials Project"}, "ground_state": {"method": "r²SCAN+rVV10", "program": "dft", "energy_above_hull_meV_per_atom": 65, "magnetic_order": "antiferromagnetic"}, "notes_on_the_results": {"notes": ["In the calculated order, spins are opposed in 1/3 of the Ni–Ni pairs at 3.33 Å. The real crystal's pattern can be another.", "It isn't an altermagnet, since a translation takes one spin's atoms to the other's, which makes the two spins' bands the same at every k-point. None of the orders that were searched is one.", "The remaining notes are on the crystal's structure and ground state.", "The crystal lies 65 meV per atom above another structure of this formula, one built by analogy with a form of NiNb₄S₈, in space group P6_3/mmc.", "In its magnetic order, a distortion shifts atoms by up to 0.06 Å, which is averaged out in the structure that is given."]}}